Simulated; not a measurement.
{"formula": "Sb4Te3Se3", "space_group": "Cm", "property": "refractive index and optical absorption", "method": {"name": "r²SCAN+rVV10 by independent particles, moved to HSE06's gap, without excitons, local fields, phonons or spin–orbit coupling", "program": "dft", "known_error": "In our test on PbTe, whose gap spin–orbit coupling nearly closes, this method falsely made it a solar cell of 28% efficiency."}, "notes": ["Local fields would lower the index and the absorption most for light polarised perpendicular to its layers. In our tests on four layered semiconductors, that index less the one within the layers was 0.2 to 0.6 too high, so a large birefringence may be half the real one, and a small one many times too small or of the wrong sign. If p, d or f levels of Sb and Te form a band edge, spin–orbit coupling mixes them, which can brighten a weak or forbidden transition, though not one that parity forbids, and can shrink the spread between polarisations.", "The remaining notes are on the crystal's structure and ground state.", "Without spin–orbit coupling, a narrow gap in r²SCAN+rVV10 of a compound of Sb, Te, Hg or Tl can be too wide as well as too narrow.", "With spin–orbit coupling a gap in r²SCAN+rVV10 is usually too narrow, so it needn't be nearer the real one than the gap without."], "caution": "Some of these results are doubtful; see the notes after them.", "structure": {"cell": {"a": 20.249, "b": 4.159, "c": 7.199, "beta": 96.97}, "sites": [["Sb", "2a", 0, 0, 0], ["Sb", "2a", 0.18, 0, 0.3885], ["Sb", "2a", 0.4971, 0, 0.4998], ["Sb", "2a", 0.6774, 0, 0.8991], ["Te", "2a", 0.4119, 0, 0.807], ["Te", "2a", 0.7654, 0, 0.5897], ["Te", "2a", 0.9111, 0, 0.3008], ["Se", "2a", 0.0897, 0, 0.6987], ["Se", "2a", 0.253, 0, 0.088], ["Se", "2a", 0.5885, 0, 0.1969]], "relaxed_in": "r²SCAN+rVV10", "starting_structure": "a calculated one from the Materials Project"}, "values": {"refractive_index_at_long_wavelengths": 5.46, "electronic_permittivity": 29.9, "refractive_index_at_589_nm": 5.33, "refractive_index_at_589_nm_by_polarisation": {"along c": 4.77, "along b": 4.95, "perpendicular to the bc plane": 6.41}, "birefringence_at_long_wavelengths": 0.572, "birefringence_at_589_nm": 1.64, "abbe_number": null, "onset_of_direct_absorption_at_1_per_μm_eV": 0.59, "onset_above_band_gap_eV": 0.28, "onset_of_direct_absorption_at_10_per_μm_eV": 1.07, "direct_absorption_at_589_nm_per_μm": 76, "efficiency_of_an_ideal_solar_cell_0.5_μm_thick_by_direct_absorption_percent": 5.2}, "ground_state": {"method": "r²SCAN+rVV10", "program": "dft", "energy_above_hull_meV_per_atom": 3, "magnetic_order": "none"}, "notes_on_the_results": {"notes": ["Spin–orbit coupling takes much of HSE06's gap, so this spectrum, which lacks it, may be far from the real one.", "Every transition is moved up by 0.09 eV, which makes the least direct gap 0.31 eV, as in HSE06. That is also its band gap.", "The transition across r²SCAN+rVV10's least direct gap, at Γ, is weak: its Kane energy 2|p|²/m is 0.46 eV, as a mean over polarisations. The first transition at that point whose mean Kane energy is 1 eV or more lies 0.49 eV higher.", "Some polarisation reaches 1 per μm at 0.55 eV, and at 0.71 eV all of them do, a spread of 0.16 eV. The first polarisation lies along c and the last perpendicular to the bc plane, 90° apart.", "Up to 7 eV, the mean ε₂, smoothed, has a peak of 46 at 2.4 eV.", "Light of 589 nm lies above the direct gap, so the index there is the real part of a complex one, which we haven't tested and which can change fast with the wavelength. The mean index doesn't rise from 656 nm to 486, where it is 5.89 and 4.25, so it has no Abbe number.", "Sunlight (AM1.5G) offers 68.8 mA/cm² above the band gap of 0.31 eV, of which a film 500 nm thick on a mirror, with no reflection at its front, absorbs 63.9. With only the radiative loss of a perfect absorber with that gap, a film's efficiency would be 5.2%.", "Spin–orbit coupling, which is left out, leaves little or no band gap, and may move the onsets too. A solar cell's efficiency could be far from this one.", "The onsets share the error of HSE06's gap. In our tests on 27 semiconductors to which it gave under 1 eV, HSE06 missed the measured gap by 0.2 eV on average."]}, "run_times": {"this_property": ["HSE06 single point with band energies, 3 runs (10 atoms, 64 k-points): from 55 s (bands at 6 k-points) to 76 s (bands at 5 k-points) on 16 vCPUs, summing to 3.3 min.", "r²SCAN+rVV10 single point with independent-particle optics, 2 runs (10 atoms, 135 k-points): 21 s (1 k-point for the optics, 14 empty bands) and 5.0 min (54 empty bands) on 16 vCPUs (AMD EPYC).", "Together these used 2.3 vCPU-hours."]}}